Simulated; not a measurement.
{"formula": "Mg4P6N12Se", "space_group": "I-43m", "property": "Seebeck coefficient against doping and temperature", "of": {"carriers": "electrons"}, "method": {"name": "Boltzmann equation at a constant relaxation time, on HSE06's bands with spin–orbit coupling, as our own script fitted them to its levels and r²SCAN's", "program": "The DFT code and BoltzTraP2 26.3.1", "known_error": "In our only tests with gaps over 1 eV in r²SCAN, on three oxides and TiCoSb, whose gaps reach 2.2 eV, it fell short of all 14 measured coefficients, typically by a third."}, "notes": ["BoltzTraP2 interpolated the bands from 40 k-points that symmetry leaves distinct, and misses further points near the edges by about 2 meV.", "Each mass is that of one parabolic band with as many electrons and the same conductivity or Seebeck coefficient.", "While one sign of carrier conducts, the coefficient depends on how the relaxation time changes with energy, and not on its length. The second set of values has scattering in proportion to the density of states, which in doped crystals missed measurements by more, nearly always falling short, and sometimes had the wrong sign.", "Doping only moves the Fermi level in the static crystal's bands, which is crude at 10²¹ per cm³. Phonon drag and polarons are left out, and whether the crystal can be so doped or so heated isn't calculated.", "The remaining notes are on the crystal's structure and ground state.", "The gap in r²SCAN is typically 20 to 30% too narrow, by our tests."], "caution": "Some of these results are doubtful; see the notes after them.", "values": {"net_doping_per_cm3": [1e+18, 1e+19, 1e+20, 1e+21], "seebeck_coefficient_microvolt_per_K": {"300 K": [-399, -208, -67, null], "600 K": [-490, -294, -122, null], "900 K": [-545, -349, -167, null]}, "seebeck_coefficient_with_scattering_by_density_of_states_microvolt_per_K": {"300 K": [-347, -163, -38, null], "600 K": [-436, -242, -77, null], "900 K": [-487, -290, -110, null]}, "conductivity_over_relaxation_time_1e18_per_ohm_m_s": {"300 K": [0.057, 0.56, 5.2, null], "600 K": [0.053, 0.53, 4.9, null], "900 K": [0.05, 0.49, 4.6, null]}, "fermi_level_above_the_conduction_band_bottom_eV": {"300 K": [-0.05, 0.02, 0.15, null], "600 K": [-0.17, -0.04, 0.13, null], "900 K": [-0.3, -0.12, 0.1, null]}, "conductivity_mass_in_electron_masses": {"300 K": [0.5, 0.5, 0.55, null], "600 K": [0.53, 0.53, 0.57, null], "900 K": [0.57, 0.57, 0.61, null]}, "seebeck_mass_in_electron_masses": {"300 K": [0.48, 0.48, 0.49, null], "600 K": [0.49, 0.49, 0.5, null], "900 K": [0.5, 0.5, 0.51, null]}, "highest_power_factor_over_relaxation_time_1e10_W_per_m_K2_s": {"300 K": 2.8, "600 K": 7.4, "900 K": 15}, "doping_at_that_power_factor_per_cm3": {"300 K": 3e+19, "600 K": 7e+19, "900 K": 1e+21}, "seebeck_coefficient_at_that_power_factor_microvolt_per_K": {"300 K": -136, "600 K": -141, "900 K": -74}, "with_a_coefficient_of_at_least_100_microvolt_per_K": {"highest_power_factor_over_relaxation_time_1e10_W_per_m_K2_s": {"900 K": 13}, "doping_at_that_power_factor_per_cm3": {"900 K": 2e+20}, "seebeck_coefficient_at_that_power_factor_microvolt_per_K": {"900 K": -139}}, "gap_of_these_bands_eV": 6.26}, "structure": {"cell": {"a": 8.331}, "sites": [["Mg", "8c", 0.177, 0.177, 0.177], ["P", "12d", 0.25, 0.5, 0], ["N", "24g", 0.1436, 0.1436, 0.4202], ["Se", "2a", 0, 0, 0]], "relaxed_in": "r²SCAN", "starting_structure": "a guess, made by putting other elements into another crystal's structure, and relaxing or resizing it with learned potentials"}, "ground_state": {"method": "r²SCAN", "program": "dft", "energy_above_hull_meV_per_atom": 0, "magnetic_order": "none"}, "notes_on_the_results": {"notes": ["The bands are r²SCAN's, corrected by a fit to HSE06's own levels at 34 k-points. Near the edges the fit misses a point that is left out of it by about 5 meV, on average.", "The bands have a gap of 6.26 eV, against a gap of 5.52 eV in r²SCAN with spin–orbit coupling.", "Within 0.3 eV of their bottom, the conduction bands have minima at Γ (one valley). Near the valence band's top the fit misses one of HSE06's own levels by 37 meV.", "A null Seebeck coefficient at one doping is where the Fermi level would lie over 0.5 eV beyond the gap, which wasn't calculated.", "The highest power factor is sought among the dopings of 10¹⁷ to 10²¹ per cm³ that give the coefficient the carriers' own sign, and leave the Fermi level within 0.5 eV of the gap. At 900 K it is still rising at one of those limits. At 900 K its coefficient is under 100 μV/K in size, so the carriers' own conduction of heat would leave a poor thermoelectric."]}, "run_times": {"this_property": ["r²SCAN+SOC single point with band energies, 4 runs (23 atoms, 32 k-points): from 11 s (bands at 4 k-points) to 47 s (bands at 57 k-points) on 16 vCPUs (AMD EPYC), summing to 89 s.", "Gaussian-process model of a hybrid's correction to the bands, 3 runs: 1 to 2 s each on 4 vCPUs (Intel Xeon), summing to 4 s.", "HSE06+SOC single point with band energies, 4 runs (23 atoms, 3×3×3 k-mesh, light settings): from 85 s (bands at 6 k-points) to 2.1 min (bands at 9 k-points) on 32 vCPUs (AMD EPYC), summing to 6.9 min.", "BoltzTraP2, band interpolation and Boltzmann transport (23 atoms, 30 bands, 40 irreducible k-points): 12 s on 4 vCPUs (Intel Xeon).", "BoltzTraP2, band interpolation and search for valleys (23 atoms, 30 bands, 40 irreducible k-points): 3 s on 4 vCPUs (Intel Xeon).", "Together these used 4.1 vCPU-hours."]}}